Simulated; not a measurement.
{"formula": "Zr2NiSi", "space_group": "Amm2", "property": "orbital make-up of the electronic states", "method": {"name": "r²SCAN, with Löwdin's projections of the states", "program": "our DFT code", "known_error": "In our tests on 61 crystals, our DFT code and VASP agreed within 0.05 eV on a centre and 1 point on a share nine times in ten, but another choice of orbitals often changes a share by 10 to 60% of itself, and typically moves a centre by 0.1 eV, or by 0.3 for an early metal's d and 0.7 for a metal's p."}, "notes": ["Our DFT code projects the states on free atoms' orbitals, made orthogonal by Löwdin's method, and our own script averages over energy, so counts and shares are approximate.", "A shell's centre is the mean energy of the middle 80% of its filled states, over all its element's atoms, and its marks are the means around their 10% and 90% points. Its count includes its share of the bonds, so a formally empty shell has one too.", "Energies are from the Fermi level, and states are counted down to −12 eV, or −17 for Zr 4d and Si 3p. A shell may have gaps between its marks, so its centre is a mean and needn't be a level. Weight in a distant band can pull a mark far out, and the centre too.", "Densities of states are of both spins, and are converged to about 5%, except beside narrow peaks and in dips. Those at the Fermi level are averaged over about 0.1 eV, so beside a steep edge they take in its tail.", "The rest of the states lies in shells that aren't named, such as most elements' outer s, or in no orbital, as between the atoms. Most metals' empty p shells aren't projected on, so their neighbours' counts and shares take in part of that weight."], "caution": "The crystal's structure or ground state is in some doubt; see the notes after the results.", "structure": {"cell": {"a": 3.759, "b": 3.72, "c": 9.984}, "sites": [["Zr", "2a", 0, 0, 0], ["Zr", "2b", 0.5, 0, 0.2902], ["Ni", "2a", 0, 0, 0.7185], ["Si", "2b", 0.5, 0, 0.5743]], "relaxed_in": "r²SCAN", "starting_structure": "a calculated one from the Alexandria database"}, "values": {"filled_shells": {"Zr 4d": {"electrons_per_atom": 3.1, "centre_eV": -1.96, "lower_mark_eV": -5.0, "upper_mark_eV": -0.3}, "Ni 3d": {"electrons_per_atom": 8.8, "centre_eV": -2.3, "lower_mark_eV": -3.3, "upper_mark_eV": -1.1}, "Si 3p": {"electrons_per_atom": 3.2, "centre_eV": -3.0, "lower_mark_eV": -4.9, "upper_mark_eV": -0.8}}, "states_at_the_fermi_level_per_eV_per_atom": 1.0, "mean_states_per_eV_per_atom_in_ranges_from_the_fermi_level": {"−1.5 to 0 eV": 0.9, "−0.3 to 0 eV": 0.94, "0 to 0.3 eV": 0.97, "0 to 1.5 eV": 0.64}, "shares_at_the_fermi_level_percent": {"Zr 4d": 63, "Ni 3d": 18, "Si 3p": 7, "the rest": 12}, "states_at_the_fermi_level_per_eV_per_atom_of_its_element": {"Zr 4d": 1.26, "Ni 3d": 0.73, "Si 3p": 0.27}}, "ground_state": {"method": "r²SCAN", "program": "our DFT code", "energy_above_hull_meV_per_atom": 57, "magnetic_order": "ferromagnetic", "kind_of_order_is_decided_in_this_method": false}, "notes_on_the_results": {"notes": ["Within 1.5 eV of the Fermi level the density of states, per eV and atom and averaged over about 0.1 eV, is highest (1.09) at −1.40 eV. Within 1.5 eV of the Fermi level it is lowest (0.31) at the upper end of that range.", "The remaining notes are on the crystal's structure and ground state.", "Another structure of this formula, one from Alexandria in space group P2_1/m, lies 10 meV per atom below the crystal.", "The magnetic order is undecided, since the lowest states are too close to rank with confidence. DFT often gives a metal weak moments that the real one lacks, so this one's may not be real."]}, "run_times": {"this_property": ["Our DFT code, r²SCAN single point with density of states (4 atoms, 10×10×10 k-mesh, 6,498-point k-mesh for the density of states, spin-polarised): 31 s on 16 vCPUs (AMD EPYC)."]}}